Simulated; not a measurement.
{"formula": "ZrTi4Ir5", "space_group": "P4/mmm", "property": "plasma frequency and Fermi velocity", "method": {"name": "r²SCAN", "program": "The DFT code and BoltzTraP2 26.3.1", "known_error": "In our tests on 28 metals, its plasma frequencies missed the measured ones by 13% in the median and were mostly too high, most of all in the magnets Fe and FeSn, at 1.7 and 2.6 times the measured."}, "notes": ["BoltzTraP2 interpolated the bands from 867 irreducible k-points. The sums over the Fermi surface are at 300 K, without spin–orbit coupling. The plasma frequency is Drude's, unscreened. All electrons are taken to have one mean free path λ, which isn't calculated. Correlations that make electrons heavier are left out."], "values": {"plasma_frequency_eV": 4.38, "rms_fermi_velocity_1e5_m_per_s": 3.97, "resistivity_times_mean_free_path_1e-16_ohm_m2": 11.5, "lowest_plasma_frequency_eV": 4.15, "highest_plasma_frequency_eV": 4.49, "resistivity_times_mean_free_path_along_best_axis_1e-16_ohm_m2": 10.9, "resistivity_times_mean_free_path_along_worst_axis_1e-16_ohm_m2": 12.8}, "structure": {"cell": {"a": 2.964, "c": 17.523}, "sites": [["Zr", "1a", 0, 0, 0], ["Ti", "2g", 0, 0, 0.2064], ["Ti", "2g", 0, 0, 0.4017], ["Ir", "1d", 0.5, 0.5, 0.5], ["Ir", "2h", 0.5, 0.5, 0.1175], ["Ir", "2h", 0.5, 0.5, 0.3012]], "relaxed_in": "r²SCAN", "starting_structure": "a calculated one from the Alexandria database"}, "ground_state": {"method": "r²SCAN", "program": "dft", "energy_above_hull_meV_per_atom": 38, "magnetic_order": "none"}, "notes_on_the_results": {"notes": ["The plasma frequency is 4.49 eV in the ab plane and 4.15 along c, with a root mean square of 4.38. On their own k-mesh, these sums have 0.72 states per eV and atom at the Fermi level.", "The resistivity times λ is 10.9 × 10⁻¹⁶ Ω m² in the ab plane and 12.8 along c, with a harmonic mean of 11.5."]}, "run_times": {"this_property": ["r²SCAN single point with band energies (10 atoms, 507 k-points, bands at 63 k-points): 21 s on 4 vCPUs (AMD EPYC).", "r²SCAN single point with band energies, 6 runs (10 atoms, 507 k-points): from 13 s (bands at 156 k-points) to 20 s (bands at 867 k-points) on 16 vCPUs (AMD EPYC), summing to 1.7 min.", "BoltzTraP2, band interpolation and Boltzmann transport, 4 runs (10 atoms): from 7 s (11 bands, 63 irreducible k-points) to 15 s (14 bands, 867 irreducible k-points) on 4 vCPUs (AMD EPYC), summing to 43 s.", "Together these used 31 vCPU-minutes."]}}